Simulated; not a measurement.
{"formula": "Hf4VFe5", "space_group": "P4/mmm", "property": "magnetocrystalline anisotropy and orbital moments", "method": {"name": "r²SCAN with spin–orbit coupling, in the projected form, by second variation, summed by tetrahedra", "program": "dft", "known_error": "On 20 ferromagnetic metals in our tests, given their measured structures and orders, it had the measured easy direction for 16 and the anisotropy constant within a factor of two for 10, but another order can reverse its sign. r²SCAN has no unique form for spins that can tilt. On 60 random magnets with small cells, in the DFT code but with smearing, older PAW data and coarser k-meshes, the spin–orbit part in its multicollinear form, which we trust less, differed from the projected form's by a median of 21%, and had the other sign for 6. In the projected form, second variation came within 10% of self-consistent runs for 56 of the 58 of those that had both."}, "notes": ["With so heavy an element, second variation can be a third off a self-consistent result.", "The anisotropy is for 0 K, and includes the dipolar energy. We haven't tested the orbital moments against measurements.", "The remaining notes are on the crystal's structure and ground state.", "r²SCAN puts the magnetic metals Cr, Fe and Co too low in energy beside many of their compounds, so one that has been made can seem unstable, most of all where that element is among its competing phases.", "r²SCAN can give a metal moments that are too large, or that the real one lacks, and can choose the wrong order."], "values": {"anisotropy_constant_MJ_per_m3": -0.47, "anisotropy_energy_meV_per_magnetic_atom": -0.088, "easy_plane_at_right_angles_to": "c", "direction_is_clear_of_the_k_point_error": true, "spin_magnetisation_T": 0.19, "orbital_moments_μB": {"spins along c": {"Hf1": -0.048, "Hf2": -0.019, "V": -0.022, "Fe1": -0.003, "Fe2": 0.055, "Fe3": 0.017}, "spins along [110]": {"Hf1": -0.035, "Hf2": -0.02, "V": -0.036, "Fe1": -0.003, "Fe2": 0.062, "Fe3": 0.022}}}, "structure": {"cell": {"a": 3.103, "c": 15.683}, "sites": [["Hf", "2g", 0, 0, 0.1985], ["Hf", "2g", 0, 0, 0.3994], ["V", "1a", 0, 0, 0], ["Fe", "1d", 0.5, 0.5, 0.5], ["Fe", "2h", 0.5, 0.5, 0.0883], ["Fe", "2h", 0.5, 0.5, 0.2987]], "relaxed_in": "r²SCAN", "starting_structure": "a guess, made by putting other elements into a known structure and scaling its cell"}, "ground_state": {"method": "r²SCAN", "program": "dft", "energy_above_hull_meV_per_atom": 110, "magnetic_order": "ferrimagnetic"}, "notes_on_the_results": {"notes": ["In the calculated order, spins are opposed in all of the Fe2–V pairs at 2.59 Å and in none of the Fe2–Fe2 pairs at 2.77 Å. An element's sites are numbered as they come in the structure. The real crystal's pattern can be another.", "Spin–orbit coupling is added to the collinear state by second variation. In r²SCAN the spin moments within atomic spheres are Hf1 −0.36, Hf2 −0.17, V −1.74, Fe2 2.43, Fe3 1.10 μB. The magnetic atoms are taken to be those of V, Fe2 and Fe3.", "The spins lie in the plane at right angles to c. Along c they cost 0.088 meV per magnetic atom more, so K = −0.47 MJ/m³, to within about 0.20 from the k-points and how they are summed.", "In meV per magnetic atom, the energy along [110] less that along c is made of −0.062 from spin–orbit coupling in second variation with smearing, −0.028 from removing the smearing and +0.001 from the dipolar fields between the atoms (without a sample's shape). Half the change in each element's spin–orbit energy is Hf −0.015, V +0.007, Fe −0.037. That splits what two elements cause together equally between them, and would add up to the first part if second order were exact.", "Orbital moments are means over a site's atoms, projected on orthogonalised (Löwdin) atomic orbitals, in second variation, and positive where parallel to the atom's spin.", "The anisotropy field 2|K|/M would be 6.1 T, but no field, magnetic hardness or energy product is given as a value where μ₀M is under 0.2 T.", "The dipolar part is summed over the spin density of the run without spin–orbit coupling. It leaves out each atom's field on itself, taking an atom to be all the points that lie nearest to it. With touching spheres as the atoms, it would be +0.002 meV per magnetic atom, in place of +0.001.", "In its projected form, r²SCAN sees the spin density only along the direction that is being tested, so a tilt of the spins away from that direction has no exchange field.", "The moments in this calculation differ from the ground state's by up to 0.10 μB, so it may be in another electronic state, with another anisotropy.", "The finest k-mesh has 7,776 points. The directions' energies are summed on it by tetrahedra, which have no smearing but converge more slowly with the k-mesh. The density, the spin and orbital moments and the elements' shares have a Gaussian smearing of 0.1 eV. The PAW data and the cutoff, of 561 eV, are the defaults of the DFT code."]}, "run_times": {"this_property": ["r²SCAN single point (10 atoms, 288 k-points, spin-polarised): 46 s on 4 vCPUs (Intel Xeon).", "NumPy and SciPy, dipolar sum over the spin density: 7 s on 4 vCPUs (Intel Xeon).", "r²SCAN single point with force-theorem magnetic anisotropy, continued from the converged state, 2 runs (10 atoms, 288 k-points, spin-polarised): 6.0 min (2,304-point k-mesh for the non-self-consistent bands) and 12 min (7,776-point k-mesh for the non-self-consistent bands) on 4 vCPUs (Intel Xeon).", "Together these used 75 vCPU-minutes."]}}